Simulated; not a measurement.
{"property": "adsorption energy", "adsorbate": "GaCl3", "adsorbate_name": "gallium trichloride", "adsorbate_formula": "Cl3Ga", "surface": "Ru(0001), with a full layer of H in fcc hollows", "series": ["Adsorption of compounds of Ga on Ru(0001), with a full layer of H in fcc hollows, changing the ligands", "Adsorption of the compounds MCl3 on Ru(0001), with a full layer of H in fcc hollows, changing the central atom M", "Adsorption of GaCl3 on Ru(0001), changing how the surface is ended"], "definition": "The energy of the slab with one adsorbate, less those of the relaxed clean slab and the free adsorbate, so that a negative one means binding. It has no zero-point, thermal or spin–orbit term.", "method": "Plane-wave PAW DFT, with a dipole correction and Gaussian smearing of 0.2 eV, extrapolated to none. r²SCAN+rVV10 relaxed the slabs at a cutoff of 570 eV with a shifted 2×2 mesh, and their energies are single points with a shifted 3×3 mesh. rev-vdW-DF2 and vdW-DF2 each relaxed the lowest structure and its references again, with no search of its own (so a looser form may be lower in it) and with the slab scaled to its own lattice, at 510 eV (570 for vdW-DF2). The free adsorbate is in a box, at Γ with 0.01 eV of smearing. The DFT code's cutoffs are the middle of a smooth edge, and its single points have its search for lower electronic states. The slab's runs have no spin.", "slab": "The slab was cut from the bulk crystal, with 4 atomic layers. The lowest 2 are held at the bulk's places. Its cell has 64 Ru and 16 H, and one adsorbate on one side, which is 0.99 per nm².", "search": "The learned potential PET-MAD with D3 and another learned potential proposed poses from 208 starts and 48 further moves. DFT took a few steps in 10 trials, and went on to relax 3. The search was for the whole molecule, and didn't look for its reactions, whose products may lie much lower. Starts were put in contact, so a barrier may lie between the gas and a structure here.", "known_errors": "This sort of face wasn't checked against measurements. On others r²SCAN+rVV10 mostly bound small adsorbates too strongly, with mean errors of 23% for atoms, radicals and CO on bare metals, 31% for other molecules there and 41% on bare conducting compounds. Against the RPA on its own structures, on Cu, Ru, Mo and TiN, r²SCAN+rVV10 bound molecules more strongly by 0.42 eV on average (44%, in 38 cases), and atoms and radicals by 0.45 eV (12%, in 17). rev-vdW-DF2 did so by 21% and 13%. In 70 random cases, two searches that were at least as thorough as this one differed by over 0.05 eV in five (by up to 1.2 eV, or about 50%), and in a sixth only one of them found a minimum with the molecule whole. So a lower structure is missed in a few per cent or more. In 25 cases, 1.3 to 2 times the area moved the energy by 0.02 eV on average (1%), and 0.19 at most. On ten metallic faces two more held layers moved CO's and O's energies by 0.06 eV on average (2%), and by 0.13 at most.", "notes": ["The energies count from a single molecule, but its vapour can be largely dimers or larger clusters, from which it would bind less strongly."], "adsorption_energy_eV": {"r²SCAN+rVV10": -0.76, "rev-vdW-DF2": -0.58, "vdW-DF2": -0.44}, "agreement": "The 3 functionals agree on the sign. They span 0.32 eV, or 42% of r²SCAN+rVV10's value.", "log10_of_the_desorption_rate_per_s": {"about": "Only an estimate, which takes the binding energy for the barrier. Its prefactor of 1e16 per second is assumed, and could be off by two or three powers of ten. Each 0.1 eV of error in the energy is about another, and r²SCAN+rVV10 mostly binds too strongly, so the true rate is probably higher, and may lie outside the range. A reaction may come first.", "150 °C": {"r²SCAN+rVV10": 7, "range_over_the_functionals": [7, 11]}, "300 °C": {"r²SCAN+rVV10": 9, "range_over_the_functionals": [9, 12]}}, "in_r²SCAN+rVV10": {"geometry": {"about": "A bond here is a distance within 0.4 Å of the sum of two covalent radii, or 0.3 Å with H.", "binding": "Its Ga is bonded to 1 Ru of the surface.", "bonds_to_the_surface": {"adsorbate Ga (which had bonds to 3 Cl) to surface Ru (which had 3 H among its neighbours)": {"ang": [2.74], "bond_index_ICOBI": [0.31]}}, "height_of_its_lowest_Ga_over_the_outermost_Ru_ang": 2.83, "its_most_changed_bonds_free_and_adsorbed_ang": {"Ga–Cl": [[2.1, 2.176], [2.1, 2.174], [2.1, 2.174]]}, "angles_free_and_adsorbed_deg": {"at its bonded Ga": [[120.0, 120.0, 120.0], [111.8, 111.9, 111.9]]}, "largest_move_in_the_slab_but_for_H_ang": {"Ru": 0.09}, "shortest_distance_to_its_periodic_images_ang": 7.56}, "parts_of_the_energy_eV": {"straining_the_slab": 0.12, "straining_the_adsorbate": 0.67, "joining_the_two_in_those_shapes": -1.55}, "rVV10's_term_within_the_whole_eV": -0.49, "bader_charges_e": {"net_on_the_adsorbate's_atoms": -0.25, "at_its_closest_bonds_before_and_after": {"adsorbate Ga (which had bonds to 3 Cl)": [1.61, 1.5], "surface Ru (which had 3 H among its neighbours)": [0.21, 0.09]}}, "dipole_of_the_free_adsorbate_debye": 0.0, "work_function_clean_and_covered_eV": [5.08, 6.37], "d_band_centre_of_the_clean_site_from_the_fermi_level_eV": {"Ru": -1.82}, "vibrations": {"about": "Harmonic and unscaled. The slab is fixed but for atoms bonded to the adsorbate (unless 6.5 or more times as heavy as their partner), so some modes are partly the slab's. The zero-point change is with all of it fixed. The adsorbed list has only modes with over 12% of their kinetic energy on the adsorbate. Modes against the surface are rough, and those under 100 cm⁻¹ aren't listed.", "free_per_cm": [464, 464, 378, 138, 125, 125], "adsorbed_per_cm": [383, 381, 334, 156, 123, 123], "change_of_zero_point_energy_on_adsorption_eV": 0.01}, "other_relaxed_structures": [{"binding": "Its Ga is near enough to the surface's H for a long or partial bond.", "closest_bonds": ["adsorbate Ga (which had bonds to 3 Cl) to surface H (which had bonds to 3 Ru), 2.07 Å"], "energy_from_the_same_zero_eV": -0.61}], "structure": {"about": "In Å, from the slab's nearest atom, with z along the outward normal.", "cell_ang": [[10.788, 0.0, 0.0], [-5.394, 9.343, 0.0], [0.0, 0.0, 28.0]], "adsorbate": ["Ga 0.09 -1.49 1.80", "Cl -1.97 -1.19 2.44", "Cl 1.37 0.15 2.43", "Cl 0.86 -3.42 2.45"], "nearest_atoms_of_the_slab": ["H 0.00 0.00 0.00", "H 1.42 -2.19 0.00", "H -1.19 -2.31 0.00", "Ru 0.08 -1.50 -0.94", "H 2.83 0.05 -0.01", "H -2.64 0.11 -0.02", "H 0.05 -4.65 -0.01", "H 1.43 2.42 0.02", "H 2.80 -4.63 0.01", "H -3.99 -2.29 0.01", "Ru 1.43 0.85 -1.03", "Ru -2.63 -1.50 -1.03", "Ru 1.43 -3.85 -1.03"]}}, "as_the_other_functionals_relaxed_it": {"rev-vdW-DF2": {"lattice_longer_by_percent": 0.5, "bond_from_its_Ga_to_Ru_ang": 2.78}, "vdW-DF2": {"lattice_longer_by_percent": 3.6, "binding": "No atom of it is within bonding distance of the surface, and it has no ordinary hydrogen bond.", "distance_from_its_Ga_to_Ru_ang": 3.82}}, "orbital_levels_from_the_vacuum_eV": {"about": "An empty level within 1.2 eV of the vacuum is left out.", "r²SCAN+rVV10": {"free_adsorbate": {"highest_filled": -8.37, "lowest_empty": -2.71}}}, "runs_below": "They are those on the slab with its adsorbate, and any that ran out of memory. The references' had like inputs, and are left out with their warnings. The first steps were stopped after six on purpose, which the DFT code can call a failure.", "run_times": ["relaxations with a learned potential, and not DFT (84 atoms): 13 s on one shared H100.", "search for poses with the learned potential PET-MAD-S 1.6.0 and D3 (84 atoms): 423 s on 16 vCPUs (Intel Xeon).", "r²SCAN+rVV10 first steps from several poses in the DFT code, 3 runs (84 atoms): 436 to 1,160 s each on 8 vCPUs (AMD EPYC, Intel Xeon).", "r²SCAN+rVV10 relaxation (84 atoms): 271 s on 8 vCPUs (Intel Xeon).", "r²SCAN+rVV10 forces at displaced structures, for vibrations, in the DFT code (84 atoms): 2,003 s on 8 vCPUs (Intel Xeon).", "r²SCAN+rVV10 single point, 2 runs (84 atoms): 295 to 1,013 s each on 8 vCPUs (AMD EPYC).", "rev-vdW-DF2 relaxation (84 atoms): 103 s on 8 vCPUs (AMD EPYC).", "rev-vdW-DF2 single point (84 atoms): 111 s on 8 vCPUs (AMD EPYC).", "vdW-DF2 relaxation (84 atoms): 559 s on 8 vCPUs (AMD EPYC).", "vdW-DF2 single point (84 atoms): 80 s on 8 vCPUs (AMD EPYC)."]}